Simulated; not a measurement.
{"material": "amorphous Si₅₄P₃₀Ti₁₆ oxide", "nominal_atomic_percent": {"O": 68.25, "P": 9.52, "Si": 17.14, "Ti": 5.08}, "how_its_cells_were_made": "The learned potential PET-MAD-S 1.6 cooled 6 melts of about 101 atoms (starting temperature 3700 to 4500 K) at 82 to 98 K/ps, with its pressure corrected to DFT's, to 45% of their starting temperature, and then to 300 K in a few ps. VASP, in r²SCAN+rVV10 without spin, then relaxed each glass's atoms and volume at 0 K. Springs kept the hot anions from pairing. So fast a quench leaves more disorder than a real glass has, and the composition may really crystallise or unmix.", "cell": "Number 1 of 6. One cell's values scatter about the glass's.", "atoms_in_the_cell": {"O": 69, "P": 10, "Si": 17, "Ti": 5}, "structure": {"method": "A learned potential's quench, last relaxed in r²SCAN+rVV10 by our DFT code.", "cubic_cell_side_angstrom": 11.271, "positions_angstrom": {"O": [[2.59, 6.73, 6.88], [0.26, 5.78, 1.67], [3.87, 0.91, 1.27], [7.41, 9.88, 10.12], [10.63, 8.01, 0.19], [1.95, 3.22, 6.62], [4.09, 7.3, 4.95], [10.19, 7.01, 6.73], [9.51, 4.75, 5.5], [2.16, 4.05, 2.43], [3.37, 11.18, 3.65], [8.73, 2.41, 7.58], [5.37, 6.02, 7.88], [9.45, 5.14, 0.11], [6.42, 1.43, 7.51], [4.85, 9.78, 1.97], [4.56, 3.28, 1.65], [2.31, 6.59, 3.12], [8.61, 7.01, 4.54], [7.07, 8.55, 2.94], [2.35, 9.03, 5.68], [9.79, 10.53, 0.72], [8.77, 9.61, 4.77], [6.04, 8.06, 9.19], [0.7, 1.08, 7.35], [3.67, 2.51, 3.99], [7.34, 5.54, 9.58], [8.68, 0.96, 3.48], [8.47, 0.79, 9.47], [9.45, 8.44, 8.61], [7.07, 11.26, 5.39], [4.32, 4.99, 3.64], [9.65, 8.51, 2.61], [4.02, 3.25, 10.58], [7.04, 8.94, 6.5], [4.71, 0.97, 10.3], [6.99, 2.98, 2.87], [10.75, 10.73, 9.11], [4.77, 9.79, 10.36], [6.68, 3.84, 7.69], [6.23, 8.28, 0.42], [0.63, 7.69, 8.39], [8.82, 10.68, 7.05], [0.51, 10.02, 1.73], [2.83, 4.7, 8.72], [1.24, 5.97, 10.37], [4.14, 2.47, 8.06], [7.81, 6.05, 6.94], [11.02, 2.63, 5.57], [5.82, 0.61, 3.06], [8.36, 3.22, 9.87], [4.59, 11.05, 8.2], [9.99, 3.3, 3.3], [7.15, 4.26, 0.65], [7.29, 2.71, 5.53], [1.68, 1.16, 5.14], [4.31, 0.94, 5.89], [0.5, 4.96, 4.21], [1.93, 2.26, 9.43], [4.37, 8.41, 7.11], [10.14, 6.11, 9.14], [4.84, 7.22, 2.43], [0.62, 0.63, 11.22], [3.53, 7.32, 9.37], [6.3, 1.95, 0.55], [2.57, 10.89, 9.65], [10.58, 2.21, 9.31], [10.88, 1.12, 2.11], [8.67, 2.32, 1.21]], "P": [[6.19, 9.05, 10.34], [3.2, 7.93, 6.12], [10.44, 7.3, 8.27], [7.2, 2.89, 1.38], [7.86, 10.05, 6.0], [1.08, 2.11, 6.25], [7.28, 2.61, 7.03], [4.06, 11.04, 9.67], [9.11, 2.1, 9.15], [11.14, 0.02, 1.06]], "Si": [[3.24, 1.13, 4.68], [8.15, 4.65, 10.65], [4.77, 7.44, 8.34], [3.68, 3.69, 2.9], [4.78, 1.19, 7.39], [8.48, 8.39, 3.73], [3.87, 6.54, 3.55], [10.42, 9.06, 1.34], [10.62, 3.94, 4.66], [6.84, 5.44, 8.04], [9.55, 1.96, 2.57], [9.02, 6.23, 5.91], [4.59, 2.15, 0.4], [1.28, 5.36, 2.83], [3.21, 3.22, 9.18], [4.45, 11.26, 2.45], [5.75, 8.46, 2.01]], "Ti": [[0.85, 0.86, 9.22], [7.04, 1.34, 4.12], [9.12, 10.26, 8.86], [10.99, 6.18, 11.22], [2.11, 6.36, 8.77]]}}, "density": {"method": "The volume that VASP's r²SCAN+rVV10 gave after the learned potential's quench.", "known_error": "It was 4% from the measured density (root mean square) in 45 oxide glasses and dense films.", "g_per_cm3": 2.47}, "thermal_conductivity": {"method": "Calculated by the harmonic theory of Allen and Feldman, in r²SCAN+rVV10 without spin, by our plane-wave PAW DFT code. That relaxed the cell's atoms again at its volume, to 0.003 eV/Å, and found its force constants by perturbation theory, at 500 eV and Γ. They were interpolated to 4×4×4 wavevectors, with the long-ranged forces of the Born charges. A mode's diffusivity sums its couplings to the others by the heat flux, and we gave that sum's delta function a Gaussian's standard deviation of 1.5 meV, which is four spacings of the lower half of the modes. The modes have Bose–Einstein statistics, and the structure is frozen at every temperature. Anharmonicity, the long free paths of sound waves, any electrons' heat and a film's interfaces are left out.", "known_error": "It usually reads low, and it failed its check on films. For about 55 bulk oxide glasses at room temperature, it gave a median 0.8 of the measured value, and 0.65 to 1.1 for eight in ten. About a quarter of those were measured as diffusivities, which we multiplied by our own heat capacities. For 19 oxide and nitride films the median was 0.8 too, but that range was 0.5 to 1.6, and it predicted the changes between one laboratory's films no better than assuming none. In–Zn and In–Ga–Zn oxides read 0.45 to 0.75, and no oxide of Hf or Zr could be checked. Other temperatures are nearly unchecked, and the cold values can be much lower still, as Si₃N₄'s was at 100 K.", "at_300_k_w_per_m_k": 0.901, "along_x_y_and_z_at_300_k_w_per_m_k": [0.821, 0.851, 1.03], "by_temperature_w_per_m_k": {"100 K": 0.476, "150 K": 0.646, "200 K": 0.76, "250 K": 0.841, "300 K": 0.901, "400 K": 0.983, "500 K": 1.04, "600 K": 1.07}}, "dielectric_response": {"method": "Perturbation theory in r²SCAN+rVV10 by our DFT code, on a shifted 2×2×2 mesh, with the ions' part from the harmonic modes at Γ. One soft mode can dominate that part in a cell.", "known_error": "These weren't themselves checked against measurements. In 356 oxide cells both constants were a median 2% above those of a method in VASP, whose static constant erred by about 25% against measured oxides. That one was 1.6 to 1.8 times too high for five of nine films with much La or Zr, and only 0.4 to 0.6 of the four highest measured constants, those of Nb₂O₅, SrTa₂O₆, LaLuO₃ and a bismuth borate.", "electronic_dielectric_constant": 2.53, "static_dielectric_constant": 5.69, "mean_born_charges_e": {"O": -1.72, "P": 3.66, "Si": 3.51, "Ti": 4.52}}, "run_times": ["r²SCAN+rVV10 relaxation, perturbation theory with a field and Allen–Feldman sums in our DFT code (101 atoms): 447 s on 16 vCPUs (AMD EPYC)."]}